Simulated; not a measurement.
{"formula": "Li3Mn2US6", "space_group": "C2/m", "property": "refractive index and optical absorption", "method": {"name": "r²SCAN by independent particles, moved to HSE06's gap, without excitons, local fields, phonons or spin–orbit coupling", "program": "dft", "known_error": "We have no test on magnets, and in our tests on 54 other crystals with direct gaps over 1.2 eV, it missed the refractive index measured below the gap by 3% on average."}, "notes": ["Spin–orbit coupling, which is left out, splits a partly filled f shell, and may change the gap and this spectrum markedly.", "The onsets share the error of HSE06's gap. We have no test on such magnets, and in our tests on four magnetic dioxides of actinides HSE06 missed the measured gap by 0.3 eV on average.", "The remaining notes are on the crystal's structure and ground state.", "A partly filled 5f shell has several states in r²SCAN, and a calculation can end in one that is up to 0.1 eV per atom above the lowest, with another gap and another ranking of the magnetic orders.", "The ground state's moments on uranium are the spins alone, without the orbital moments that spin–orbit coupling brings. The real moments on uranium, and their order, may be quite different, or they may vanish.", "r²SCAN puts the filled 5f levels of uranium too high and the empty ones too low, so the real gap may be much wider than r²SCAN's.", "With spin–orbit coupling a gap in r²SCAN is usually too narrow, so it needn't be nearer the real one than the gap without.", "r²SCAN can choose the wrong magnetic order, or give one to a crystal that really has none."], "caution": "The crystal's structure or ground state is in some doubt; see the notes after the results.", "values": {"refractive_index_at_long_wavelengths": 2.6, "electronic_permittivity": 6.75, "refractive_index_at_589_nm": 3.1, "refractive_index_at_589_nm_by_polarisation": {"nearly perpendicular to the ab plane": 2.72, "along b": 3.25, "at 3° from a": 3.28}, "birefringence_at_long_wavelengths": 0.245, "birefringence_at_589_nm": 0.565, "abbe_number": null, "onset_of_direct_absorption_at_1_per_μm_eV": 2.19, "onset_above_band_gap_eV": 0.14, "onset_of_direct_absorption_at_10_per_μm_eV": 2.33, "direct_absorption_at_589_nm_per_μm": 0, "efficiency_of_an_ideal_solar_cell_0.5_μm_thick_by_direct_absorption_percent": 17.8}, "structure": {"cell": {"a": 6.407, "b": 11.097, "c": 6.486, "beta": 109.18}, "sites": [["Li", "2a", 0, 0, 0], ["Li", "4g", 0, 0.3336, 0], ["Mn", "4h", 0, 0.1669, 0.5], ["U", "2d", 0, 0.5, 0.5], ["S", "4i", 0.2438, 0, 0.7417], ["S", "8j", 0.2489, 0.3317, 0.7431]], "relaxed_in": "r²SCAN", "starting_structure": "a calculated one from the Alexandria database"}, "ground_state": {"method": "r²SCAN", "program": "dft", "energy_above_hull_meV_per_atom": 0, "magnetic_order": "antiferromagnetic", "kind_of_order_is_decided_in_this_method": false}, "notes_on_the_results": {"notes": ["Every transition is moved up by 0.96 eV, which makes the least direct gap 2.13 eV, as in HSE06. The band gap in HSE06 is 2.05 eV, and without phonons nothing is absorbed between the two.", "The transition across r²SCAN's least direct gap is weak: its Kane energy 2|p|²/m is 0.01 eV, as a mean over polarisations. The first transition at that point whose mean Kane energy is 1 eV or more lies 2.89 eV higher.", "The polarisations' onsets lie close together: their spread, from where one reaches 1 per μm to where all do, is 0.03 eV.", "Up to 9 eV, the mean ε₂, smoothed by 0.1 eV, has peaks of 5.8 at 2.7 eV, 6.4 at 5.2 eV and 7.6 at 7.4 eV.", "The mean index rises by 0.2205 from 656 to 486 nm, for an Abbe number of 9.5, which doesn't count, since the crystal absorbs at or near those wavelengths.", "Sunlight (AM1.5G) offers 13.6 mA/cm² above the band gap of 2.05 eV, of which a film 500 nm thick on a mirror, with no reflection at its front, absorbs 11.1 by direct transitions. With only the radiative loss of a perfect absorber with that gap, a film's efficiency would be 17.8%.", "In a magnet one shift for all transitions is crude, and those within an ion's own shell, which colour many such crystals, are missing. Its magnetic order, with its orbitals, has less symmetry than the given structure, and so adds to any difference between polarisations. Domains, or warmth, would average that part out. With uranium, spin–orbit coupling could lower the edge by anything from almost nothing to about 1.2 eV, and no value from this spectrum is corrected for that. If p, d or f levels of uranium form a band edge, spin–orbit coupling mixes them, which can brighten a weak or forbidden transition, though not one that parity forbids. r²SCAN misplaces the f levels of uranium, so the transitions from or to them are unreliable.", "The remaining notes are on the crystal's structure and ground state.", "The magnetic order is undecided, since the lowest states are too close to rank with confidence.", "The gap depends on the order: in r²SCAN and on the same k-points, another state, with a net moment of 1.0 μB per formula unit, has a gap that is 0.13 eV narrower."]}, "run_times": {"this_property": ["HSE06 single point with band energies (24 atoms, 24 k-points, bands at 4 k-points, spin-polarised): 10 min on 16 vCPUs (Intel Xeon).", "HSE06 single point with band energies (24 atoms, 24 k-points, bands at 4 k-points, spin-polarised): 6.5 min on 32 vCPUs (Intel Xeon).", "PBEsol+U single point, 2 runs (24 atoms, 9 k-points, spin-polarised): 20 to 36 s each on 4 vCPUs (Intel Xeon).", "PBEsol+U search for the lowest filling of the orbitals (24 atoms, 9 k-points, spin-polarised, light settings): 63 s on 4 vCPUs (Intel Xeon).", "r²SCAN single point with independent-particle optics, 2 runs (24 atoms, 96 k-points, spin-polarised): 64 s (1 k-point for the optics, 77 empty bands) and 23 min (130 empty bands, k·p interpolation between the k-points) on 16 vCPUs (Intel Xeon).", "Together these used 13 vCPU-hours."]}}